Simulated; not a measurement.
{"formula": "KCu3Cl6", "space_group": "C2/m", "property": "magnetic ground state among collinear orders", "method": {"name": "r²SCAN+U (U = 3 eV on Cu)", "program": "dft", "known_error": "It can choose the wrong order, or give one to a crystal that really has none, and on three antiferromagnets of divalent Cu in our tests, r²SCAN with a U made the strongest coupling 1.3 to 1.9 times the measured one. Its competing phases and elements may have used any of our builds. Put on one zero, their energies agreed within 0.13 meV per atom in nine of ten, but about one magnetic run in fifty ended in another state."}, "notes": ["The moments are spins alone, and a site's is that within a sphere whose radius is about 0.4 of its atom's shortest bond.", "A label such as Cu1 counts that element's sites, in the structure's order."], "caution": "Some of these results are doubtful; see the notes after them.", "values": {"magnetic_order": "antiferromagnetic", "kind_of_order_is_decided_in_this_method": true, "net_moment_μB_per_formula_unit": 0.0, "site_moments_μB": {"Cu1": [0.25, -0.25], "Cu2": [0.42, -0.42], "Cl1": [0.12, -0.12], "Cl2": [0.09, -0.09, 0.0]}, "list_of_orders": [{"order": "the ground state's order (spins opposed in none of the Cu2–Cu2 pairs at 3.62 Å, none of the Cu1–Cu1 pairs at 3.98 Å and half of the Cu1–Cu2 pairs at 4.28 Å)", "energy_meV_per_magnetic_atom": -6.7}, {"order": "spins opposed in none of the Cu2–Cu2 pairs at 3.62 Å, all of the Cu1–Cu1 pairs at 3.98 Å and half of the Cu1–Cu2 pairs at 4.28 Å", "energy_meV_per_magnetic_atom": -2.3}, {"order": "spins opposed in half of the Cu2–Cu2 pairs at 3.62 Å, none of the Cu1–Cu1 pairs at 3.98 Å and 3/4 of the Cu1–Cu2 pairs at 4.28 Å", "energy_meV_per_magnetic_atom": 0.0}, {"order": "parallel spins", "energy_meV_per_magnetic_atom": 0}, {"order": "spins opposed in all of the Cu2–Cu2 pairs at 3.62 Å, none of the Cu1–Cu1 pairs at 3.98 Å and half of the Cu1–Cu2 pairs at 4.28 Å", "energy_meV_per_magnetic_atom": 6.3}]}, "structure": {"cell": {"a": 15.477, "b": 7.265, "c": 3.986, "beta": 91.55}, "sites": [["K", "2a", 0, 0, 0], ["Cu", "2d", 0, 0.5, 0.5], ["Cu", "4f", 0.25, 0.25, 0.5], ["Cl", "4i", 0.238, 0, 0.1327], ["Cl", "8j", 0.1011, 0.2665, 0.5017]], "relaxed_in": "r²SCAN+U (U = 3 eV on Cu)", "starting_structure": "a calculated one from the Alexandria database"}, "ground_state": {"method": "r²SCAN+U", "program": "dft", "energy_above_hull_meV_per_atom": 49}, "notes_on_the_results": {"notes": ["By their coarse meshes of k-points, the list's energies can be several meV off.", "Spins are parallel out to 3.99 Å, and opposed in half of the Cu1–Cu2 pairs at 4.27 Å and in none of the Cu2–Cu2 pairs at 5.39 Å. The spins form (100) layers 3.9 Å apart, two up and two down.", "This is the lowest state found from ten collinear starts. The list's distances and energies, per Cu, are from rougher runs with fewer k-points, on the structure relaxed from parallel spins. With the two compared states relaxed and with the full k-points, this state lies 9.1 meV per Cu below parallel spins. The list leaves out further states, from +3.9 up.", "In its magnetic order, a distortion shifts atoms by up to 0.04 Å, which is averaged out in the structure that is given. Before that averaging, Cu2 has 6 Cl (4 at 2.30 to 2.35 and 2 at 3.07 to 3.17 Å).", "The electrons with a U may settle in several states, and this is the lowest that a search found in this cell.", "The crystal comes out as a metal with its U, which suits insulators: a U favours moments, and an order of charges or orbitals that would open a gap can be missed."]}}